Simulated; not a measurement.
{"material": "amorphous Nb₀.₆Zr₀.₄O₂.₃ on 4H-SiC", "family": "amorphous insulators on GaN and silicon carbide", "design": {"channel": "4H-SiC", "host": "Nb", "guest": "Zr", "share": 0.4, "nitrogen": 0}, "what": "one cell of amorphous Nb₀.₆Zr₀.₄O₂.₃", "formula": "Nb18Zr12O69", "method": "Quenched from the melt with the learned potential PET-MAD, which also gave the vibrations, and relaxed with its cell in r²SCAN (our DFT code). The gap with vibrations is from one snapshot, so its difference from the gap at rest is noisy. A gap is at Γ. It passes over one filled level for every 20 anions, and up to as many empty ones that are spread over fewer than ten atoms. Our DFT code is version 0.2.0, and VASP is version 6.6.1, in our patched build r10. PET-MAD gives forces in two ways, as the gradient of its energy and by a quicker direct prediction, which needn't agree with it. This cell was quenched with the gradient, and the glasses in the method's own check against measurements with the direct forces. The optical permittivity is from r²SCAN in VASP.", "check_against_measurements": {"summary": "Barriers for holes were compared with 18 photoemission values from three groups, mostly of simple oxides on GaN. A change of insulator within one group's values was 0.63 eV off, against 1.03 eV for predicting no change, but among the metal oxides alone it was hardly better than predicting no change. Barriers for electrons failed the same check (1.6 eV off, no better than no change), and oxynitrides, the interface's own dipole and the other properties are unchecked.", "properties": {"barrier for holes": {"bar": "missed, with an error in a change of 0.63 eV, where 0.5 was allowed and predicting no change gives 1.03", "least_change_taken_as_resolved": "0.65 eV"}}, "failed": {"barrier for electrons": "an error in a change of 1.63 eV, against a bar of 0.50 and 1.60 for predicting no change"}}, "known_limit": "Against 12 measured cases on GaN and SiC, ten of this method's conduction edges were within about 0.8 eV, as often high as low. MgO's was about 3 eV too low, and that of an oxide of Al and Ti 1.5 eV too high. So a change in the barrier for electrons between insulators was no better than predicting none.", "caveats": ["By our own rule, a cell is partly crystallised if its cations' strongest Bragg peak is over half a perfect crystal's. Glassy ones have 0.15 to 0.4 of it, and some lie between.", "The hybrid's gaps of these glasses can miss those of real films by about 2 eV either way. Silica's is 9.9 eV against a measured 8.9 (Afanas'ev and Stesmans, 2000), and MgO's barriers on GaN are 2.3 eV for holes and 0.1 for electrons, against a measured 1.2 and 2.8 (Supardan and colleagues, 2019)."], "quench_ps": 13.8, "partly_crystallised": false, "density_g_cm3": 4.224, "optical_permittivity_zz": 4.123, "gap_ev": {"r2scan": 3.661, "hse06": 4.681, "dielectric_dependent_pbe0": 5.38, "dielectric_dependent_pbe0_with_vibrations": 5.058}, "cations": {"Nb": {"anions_around": 5.278, "median_bond_angstrom": 1.928}, "Zr": {"anions_around": 6.083, "median_bond_angstrom": 2.104}}, "largest_force_left_ev_angstrom": 0.041, "structure_from_learned_potential": {"lattice_angstrom": [[11.51, 0.0, 0.0], [0.0, 11.51, 0.0], [0.0, 0.0, 11.51]], "sites_fractional": [["O", 0.5685, 0.6103, 0.4409], ["O", 0.5916, 0.5787, 0.9595], ["O", 0.795, 0.4759, 0.8435], ["Nb", 0.628, 0.2729, 0.4094], ["Nb", 0.5911, 0.4661, 0.0788], ["O", 0.1641, 0.49, 0.7112], ["Zr", 0.653, 0.1008, 0.1227], ["Nb", 0.4454, 0.5421, 0.3466], ["O", 0.6448, 0.9512, 0.6333], ["O", 0.4229, 0.9889, 0.6846], ["Zr", 0.3294, 0.2865, 0.4314], ["O", 0.4932, 0.3832, 0.3736], ["O", 0.1551, 0.7108, 0.1838], ["Nb", 0.0209, 0.0324, 0.7942], ["O", 0.6848, 0.167, 0.525], ["O", 0.1455, 0.6528, 0.518], ["O", 0.1553, 0.3327, 0.1234], ["O", 0.6459, 0.1827, 0.2802], ["O", 0.2431, 0.8523, 0.5819], ["O", 0.7205, 0.8986, 0.8353], ["Nb", 0.315, 0.314, 0.092], ["Zr", 0.4872, 0.2089, 0.8714], ["O", 0.5699, 0.3616, 0.8109], ["O", 0.528, 0.988, 0.1579], ["O", 0.0729, 0.1834, 0.7545], ["O", 0.3116, 0.6291, 0.9984], ["O", 0.5928, 0.1351, 0.7465], ["O", 0.2949, 0.007, 0.212], ["Nb", 0.5669, 0.9378, 0.7897], ["O", 0.2404, 0.4093, 0.9105], ["Zr", 0.37, 0.9845, 0.0464], ["O", 0.5871, 0.2073, 0.017], ["Nb", 0.1068, 0.8202, 0.5075], ["O", 0.7612, 0.7829, 0.5287], ["Nb", 0.9155, 0.5954, 0.8981], ["Zr", 0.4953, 0.862, 0.2804], ["Zr", 0.7549, 0.1921, 0.699], ["O", 0.0637, 0.0916, 0.218], ["O", 0.0279, 0.4443, 0.4952], ["Nb", 0.0369, 0.248, 0.2074], ["O", 0.4823, 0.8057, 0.7979], ["O", 0.3965, 0.7077, 0.3138], ["Zr", 0.8161, 0.8875, 0.6705], ["Zr", 0.1904, 0.3107, 0.7643], ["Nb", 0.1685, 0.4956, 0.5465], ["Zr", 0.5121, 0.0582, 0.5543], ["O", 0.8006, 0.2319, 0.8608], ["O", 0.9112, 0.5033, 0.0299], ["O", 0.3149, 0.1076, 0.4428], ["O", 0.1282, 0.9498, 0.4033], ["O", 0.8246, 0.7167, 0.935], ["O", 0.7326, 0.3872, 0.3893], ["O", 0.5713, 0.5397, 0.2199], ["O", 0.9303, 0.2496, 0.0797], ["O", 0.995, 0.0225, 0.9513], ["O", 0.826, 0.6286, 0.2993], ["Zr", 0.8712, 0.8883, 0.977], ["Nb", 0.5522, 0.519, 0.8087], ["O", 0.3435, 0.5226, 0.2067], ["O", 0.4525, 0.3908, 0.0269], ["Zr", 0.3028, 0.8643, 0.7544], ["O", 0.6476, 0.5746, 0.6848], ["O", 0.3072, 0.4874, 0.4378], ["O", 0.2346, 0.3285, 0.5781], ["O", 0.9208, 0.6047, 0.7195], ["O", 0.0812, 0.6221, 0.9101], ["O", 0.015, 0.529, 0.2573], ["O", 0.8695, 0.0581, 0.6854], ["O", 0.3391, 0.2313, 0.7864], ["O", 0.9802, 0.8633, 0.5894], ["O", 0.4014, 0.5368, 0.7831], ["O", 0.933, 0.3027, 0.3159], ["O", 0.2878, 0.9073, 0.9277], ["O", 0.3589, 0.2746, 0.2361], ["O", 0.3402, 0.1711, 0.0173], ["O", 0.2517, 0.7013, 0.7653], ["O", 0.6492, 0.7914, 0.3026], ["Nb", 0.2307, 0.5739, 0.8634], ["Nb", 0.9867, 0.6897, 0.2314], ["O", 0.1679, 0.238, 0.3438], ["O", 0.9323, 0.8744, 0.8036], ["O", 0.009, 0.7646, 0.3659], ["O", 0.4982, 0.0226, 0.9182], ["Nb", 0.8805, 0.3448, 0.9532], ["O", 0.7702, 0.9955, 0.0615], ["Nb", 0.8008, 0.5101, 0.6675], ["Nb", 0.2025, 0.0691, 0.3273], ["O", 0.1552, 0.9642, 0.7576], ["Nb", 0.3063, 0.6774, 0.1536], ["O", 0.8124, 0.5584, 0.5074], ["O", 0.3952, 0.8155, 0.1255], ["O", 0.8063, 0.3503, 0.6408], ["O", 0.9365, 0.7922, 0.1149], ["Nb", 0.7144, 0.6865, 0.4125], ["O", 0.4983, 0.957, 0.419], ["O", 0.7232, 0.3866, 0.0724], ["O", 0.4814, 0.2287, 0.5112], ["Zr", 0.8992, 0.4647, 0.3728], ["O", 0.0082, 0.3653, 0.8676]]}, "structure_after_r2scan": {"lattice_angstrom": [[11.306, 0.132, 0.012], [0.132, 11.764, 0.152], [0.012, 0.152, 11.445]], "sites_fractional": [["O", 0.5634, 0.612, 0.4525], ["O", 0.5786, 0.5734, 0.9694], ["O", 0.7683, 0.4773, 0.8468], ["Nb", 0.6328, 0.2722, 0.4064], ["Nb", 0.5701, 0.472, 0.0951], ["O", 0.1771, 0.4909, 0.7078], ["Zr", 0.6615, 0.0837, 0.1334], ["Nb", 0.4599, 0.546, 0.3472], ["O", 0.6406, 0.959, 0.632], ["O", 0.4136, 0.996, 0.6817], ["Zr", 0.3304, 0.2926, 0.4208], ["O", 0.4961, 0.3836, 0.3629], ["O", 0.1642, 0.6917, 0.1696], ["Nb", 0.0178, 0.0454, 0.7964], ["O", 0.6891, 0.1718, 0.5282], ["O", 0.1476, 0.6539, 0.5182], ["O", 0.1457, 0.3396, 0.1209], ["O", 0.6524, 0.1765, 0.284], ["O", 0.25, 0.8447, 0.578], ["O", 0.7182, 0.8988, 0.8341], ["Nb", 0.3084, 0.3149, 0.0779], ["Zr", 0.4949, 0.2114, 0.8803], ["O", 0.5793, 0.3486, 0.7968], ["O", 0.5253, 0.9833, 0.158], ["O", 0.0754, 0.1956, 0.778], ["O", 0.3204, 0.6217, 0.9871], ["O", 0.5922, 0.1312, 0.7529], ["O", 0.3036, 0.9865, 0.2303], ["Nb", 0.5621, 0.9445, 0.7894], ["O", 0.2415, 0.4003, 0.9113], ["Zr", 0.3617, 0.9847, 0.0442], ["O", 0.6035, 0.1871, 0.0191], ["Nb", 0.1089, 0.821, 0.5047], ["O", 0.7536, 0.784, 0.536], ["Nb", 0.916, 0.5777, 0.9049], ["Zr", 0.4759, 0.866, 0.2821], ["Zr", 0.7497, 0.1975, 0.701], ["O", 0.0774, 0.097, 0.2137], ["O", 0.0259, 0.4513, 0.4989], ["Nb", 0.0378, 0.2515, 0.2085], ["O", 0.474, 0.8179, 0.8007], ["O", 0.3915, 0.7026, 0.3057], ["Zr", 0.8156, 0.8958, 0.6689], ["Zr", 0.2022, 0.3106, 0.7607], ["Nb", 0.1722, 0.4992, 0.5404], ["Zr", 0.5012, 0.0618, 0.5478], ["O", 0.8018, 0.2286, 0.8648], ["O", 0.8834, 0.5035, 0.0438], ["O", 0.3238, 0.1132, 0.4435], ["O", 0.1214, 0.9718, 0.4255], ["O", 0.8361, 0.712, 0.9173], ["O", 0.7355, 0.3865, 0.3868], ["O", 0.5968, 0.55, 0.2365], ["O", 0.917, 0.2488, 0.0893], ["O", 0.9945, 0.0149, 0.9522], ["O", 0.8379, 0.6496, 0.3129], ["Zr", 0.8732, 0.8778, 0.969], ["Nb", 0.5631, 0.5048, 0.8146], ["O", 0.3872, 0.5222, 0.1828], ["O", 0.4577, 0.3731, 0.0135], ["Zr", 0.2955, 0.8719, 0.752], ["O", 0.6411, 0.5712, 0.6859], ["O", 0.3059, 0.4887, 0.4244], ["O", 0.2381, 0.333, 0.5731], ["O", 0.9285, 0.5791, 0.723], ["O", 0.0833, 0.6037, 0.9166], ["O", 0.018, 0.5327, 0.26], ["O", 0.8708, 0.0661, 0.6856], ["O", 0.3473, 0.2263, 0.784], ["O", 0.9737, 0.8512, 0.5824], ["O", 0.4085, 0.5304, 0.7856], ["O", 0.9411, 0.3118, 0.3208], ["O", 0.2719, 0.9193, 0.9252], ["O", 0.3537, 0.2857, 0.2279], ["O", 0.3329, 0.1689, 0.0219], ["O", 0.2454, 0.7083, 0.7723], ["O", 0.6352, 0.7923, 0.3104], ["Nb", 0.235, 0.5725, 0.8545], ["Nb", 0.9959, 0.6911, 0.2311], ["O", 0.1694, 0.2367, 0.3441], ["O", 0.9359, 0.8839, 0.7972], ["O", 0.0431, 0.7795, 0.3497], ["O", 0.4885, 0.0245, 0.9183], ["Nb", 0.8546, 0.3428, 0.965], ["O", 0.7735, 0.975, 0.0677], ["Nb", 0.8007, 0.5037, 0.6704], ["Nb", 0.2056, 0.0693, 0.3336], ["O", 0.1471, 0.9765, 0.7354], ["Nb", 0.3195, 0.6742, 0.139], ["O", 0.8007, 0.5574, 0.5092], ["O", 0.3958, 0.8143, 0.1118], ["O", 0.8112, 0.3491, 0.6424], ["O", 0.9439, 0.7807, 0.1062], ["Nb", 0.7111, 0.6935, 0.4194], ["O", 0.4937, 0.9551, 0.4209], ["O", 0.6983, 0.3842, 0.0741], ["O", 0.4833, 0.2338, 0.5053], ["Zr", 0.8978, 0.4705, 0.3747], ["O", 0.9799, 0.3889, 0.8818]]}, "run_times": ["r²SCAN and HSE06 on the channel's crystal in our DFT code (8 atoms): 8 s on 16 vCPUs (Intel Xeon).", "melt and quench of the insulator on the channel with PET-MAD, 10 runs (279 atoms): 775 to 1,324 s each on 16 vCPUs (AMD EPYC, Intel Xeon).", "r²SCAN relaxation of the stack in our DFT code, 10 runs (375 atoms): 200 to 402 s each on 16 vCPUs (AMD EPYC, Intel Xeon).", "melt, quench and vibrations of the glass with PET-MAD, on its energy's gradient, 6 runs (99 atoms): 1,923 to 4,288 s each on 4 vCPUs (AMD EPYC, Intel Xeon).", "r²SCAN relaxation of the glass in our DFT code, 6 runs (99 atoms): 137 to 793 s each on 16 vCPUs (AMD EPYC).", "levels of the glass in our DFT code, once with HSE06 and twice with dielectric-dependent PBE0, 6 runs (99 atoms): 227 to 463 s each on 16 vCPUs (AMD EPYC)."]}